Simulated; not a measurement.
{"formula": "FeRh4In3", "space_group": "P4/mmm", "property": "magnetocrystalline anisotropy and orbital moments", "method": {"name": "r²SCAN with spin–orbit coupling, in the projected form, by second variation, summed by tetrahedra", "program": "dft", "known_error": "On 20 ferromagnetic metals in our tests, given their measured structures and orders, it had the measured easy direction for 16 and the anisotropy constant within a factor of two for 10, but another order can reverse its sign. r²SCAN has no unique form for spins that can tilt. On 60 random magnets with small cells, in the DFT code but with smearing, older PAW data and coarser k-meshes, the spin–orbit part in its multicollinear form, which we trust less, differed from the projected form's by a median of 21%, and had the other sign for 6. In the projected form, second variation came within 10% of self-consistent runs for 56 of the 58 of those that had both."}, "notes": ["These values belong to the calculated collinear order, which may well not be the real one, and another order would have others.", "The anisotropy is for 0 K, and includes the dipolar energy. We haven't tested the orbital moments against measurements.", "An element's sites are numbered as they come in the structure.", "The remaining notes are on the crystal's structure and ground state.", "r²SCAN puts the magnetic metals Cr, Fe and Co too low in energy beside many of their compounds, so one that has been made can seem unstable, most of all where that element is among its competing phases.", "r²SCAN can give a metal moments that are too large, or that the real one lacks, and can choose the wrong order."], "caution": "The crystal's structure or ground state is in some doubt; see the notes after the results.", "values": {"anisotropy_constant_MJ_per_m3": 0.16, "anisotropy_energy_meV_per_magnetic_atom": 0.13, "easy_axis": "c", "direction_is_clear_of_the_k_point_error": true, "orbital_moments_μB": {"spins along c": {"Fe": 0.063, "Rh1": 0.044, "Rh2": 0.002}, "spins along a": {"Fe": 0.052, "Rh1": 0.039, "Rh2": 0.002}}}, "structure": {"cell": {"a": 3.097, "c": 13.084}, "sites": [["Fe", "1a", 0, 0, 0], ["Rh", "2h", 0.5, 0.5, 0.1086], ["Rh", "2h", 0.5, 0.5, 0.3694], ["In", "1b", 0, 0, 0.5], ["In", "2g", 0, 0, 0.2405]], "relaxed_in": "r²SCAN", "starting_structure": "a calculated one from the Alexandria database"}, "ground_state": {"method": "r²SCAN", "program": "dft", "energy_above_hull_meV_per_atom": 7, "magnetic_order": "antiferromagnetic", "kind_of_order_is_decided_in_this_method": false}, "notes_on_the_results": {"notes": ["In the calculated order, spins are parallel out to 12.77 Å, and opposed in all of the Fe–Fe pairs at 13.08 Å and in none at 13.14 Å. The real crystal's pattern can be another.", "Spin–orbit coupling is added to the collinear state by second variation. In r²SCAN the spin moments within atomic spheres are Fe ±3.48, Rh1 ±0.62, Rh2 ±0.04 μB. The magnetic atoms are taken to be those of Fe.", "The easy axis is c. Spins at right angles to it, along a, cost 0.126 meV per magnetic atom more, so K = 0.161 MJ/m³, to within about 0.020 from the k-points and how they are summed.", "In meV per magnetic atom, the energy along a less that along c is made of +0.299 from spin–orbit coupling in second variation with smearing, +0.026 from removing the smearing and −0.199 from the dipolar fields between the atoms (without a sample's shape). Half the change in each element's spin–orbit energy is Fe +0.287, Rh −0.131, In +0.121. That splits what two elements cause together equally between them, and would add up to the first part if second order were exact.", "Orbital moments are means over a site's atoms, projected on orthogonalised (Löwdin) atomic orbitals, in second variation, and positive where parallel to the atom's spin.", "The dipolar part is summed over the spin density of the run without spin–orbit coupling. It leaves out each atom's field on itself, taking an atom to be all the points that lie nearest to it. With touching spheres as the atoms, it would be −0.198 meV per magnetic atom, in place of −0.199.", "In its projected form, r²SCAN sees the spin density only along the direction that is being tested, so a tilt of the spins away from that direction has no exchange field.", "The finest k-mesh has 1,296 points. The directions' energies are summed on it by tetrahedra, which have no smearing but converge more slowly with the k-mesh. The density, the spin and orbital moments and the elements' shares have a Gaussian smearing of 0.1 eV. The PAW data and the cutoff, of 561 eV, are the defaults of the DFT code.", "The remaining notes are on the crystal's structure and ground state.", "The magnetic order is undecided, since the lowest states are too close to rank with confidence."]}, "run_times": {"this_property": ["r²SCAN single point (16 atoms, 162 k-points, spin-polarised): 11 s on 8 vCPUs (Intel Xeon).", "NumPy and SciPy, dipolar sum over the spin density: 4 s on 8 vCPUs (Intel Xeon).", "r²SCAN single point with force-theorem magnetic anisotropy, continued from the converged state, 2 runs (16 atoms, 162 k-points, spin-polarised): 56 s and 3.1 min (1,296-point k-mesh for the non-self-consistent bands) on 8 vCPUs (Intel Xeon).", "Together these used 35 vCPU-minutes."]}}